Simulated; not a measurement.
{"formula": "Hf4BSe5", "space_group": "C2/m", "property": "relaxed structure and formation energy", "method": {"name": "r²SCAN", "program": "dft", "known_error": "On compounds other than oxides and halides in our tests, it missed measured formation enthalpies by 0.06 eV per atom and volumes by 1.6% on average. Its competing phases and elements may have used any of our builds. Put on one zero, their energies agreed within 0.13 meV per atom in nine of ten, but about one magnetic run in fifty ended in another state."}, "notes": ["A learned potential took the relaxation's first steps, and DFT finished it. No distortion of lower symmetry was looked for, except any that an order of spins or orbitals brings, so the crystal may be unstable against one.", "The values with spin–orbit coupling rest on a further run, with no atom moved. All the others leave it out.", "The hull is built from a list of measured and predicted phases of these elements, in the same method. Most of those were relaxed by a learned potential and then loosely by DFT, which in a few left the potential's cell as it was.", "In our tests the cohesive energies of 22 transition metals missed by 0.4 eV per atom on average, and a compound carries its elements' errors in proportion.", "The states at the Fermi level are averaged over about 0.1 eV.", "A label such as Hf1 counts that element's sites, in the structure's order.", "Our list of phases has no other structure of this formula, so none was compared."], "structure": {"cell": {"a": 16.208, "b": 3.645, "c": 7.433, "beta": 102.44}, "sites": [["Hf", "4i", 0.1514, 0, 0.0759], ["Hf", "4i", 0.5001, 0, 0.2246], ["B", "2a", 0, 0, 0], ["Se", "2c", 0, 0, 0.5], ["Se", "4i", 0.3303, 0, 0.1774], ["Se", "4i", 0.3344, 0, 0.665]], "relaxed_in": "r²SCAN", "before_relaxation": {"source": "a calculated one from the Alexandria database", "space_group": "C2/m", "cell": {"a": 16.225, "b": 3.639, "c": 7.472, "beta": 102.17}, "sites": [["Hf", "4i", 0.1513, 0, 0.0741], ["Hf", "4i", 0.5, 0, 0.223], ["B", "2a", 0, 0, 0], ["Se", "2c", 0, 0, 0.5], ["Se", "4i", 0.3299, 0, 0.1804], ["Se", "4i", 0.3341, 0, 0.6652]]}}, "values": {"formation_energy_eV_per_atom": -1.369, "energy_above_hull_meV_per_atom": 39, "cohesive_energy_eV_per_atom": 5.8, "band_gap_eV": 0.0, "states_at_fermi_level_per_eV_per_atom": 0.25, "unenhanced_sommerfeld_coefficient_mJ_per_K2_per_mol_of_atoms": 0.59, "density_g_per_cm3": 8.67, "volume_Å3_per_atom": 21.44, "magnetic_order": "none", "formation_energy_with_spin_orbit_eV_per_atom": -1.367, "band_gap_with_spin_orbit_eV": 0.0, "states_at_fermi_level_with_spin_orbit_per_eV_per_atom": 0.25, "dimensions_of_bonding": 3, "is_polar": false, "nearest_neighbours_Å": {"Hf–B": 2.4, "Hf–Se": 2.63}, "neighbours": {"Hf1": "1 B at 2.40 Å and 5 Se (2 at 2.63, 2 at 2.68 and 1 at 2.83 Å) [HfBSe₅ octahedron, angles 83 to 96°]", "Hf2": "2 B at 2.47 Å and 4 Se (1 at 2.63, 1 at 2.70 and 2 at 2.74 Å) [HfB₂Se₄ octahedron, angles 83 to 95°]", "B": "6 Hf (2 at 2.40 and 4 at 2.47 Å)", "Se1": "4 Hf at 2.74 Å", "Se2": "4 Hf (2 at 2.68, 1 at 2.70 and 1 at 2.83 Å)", "Se3": "3 Hf at 2.63 Å"}, "shortest_distances_of_other_pairs_Å": {"Hf–Hf": 3.34}, "lowest_mixture_of_other_formulas": [{"formula": "HfSe2", "space_group": "P-3m1", "share_of_atoms": 0.6, "formation_energy_eV_per_atom": -1.554, "structure_is_from": "the Materials Project"}, {"formula": "Hf2BSe", "space_group": "P6_3/mmc", "share_of_atoms": 0.4, "formation_energy_eV_per_atom": -1.186, "structure_is_from": "our own calculations"}], "energy_above_that_mixture_meV_per_atom": 39}, "notes_on_the_results": {"notes": ["Through its 5 Se, Hf1 shares edges with 4 Hf, and corners with 5 Hf (Hf–Se–Hf 80 to 172°). Through its 4 Se, Hf2 shares an edge with 1 Hf, and corners with 9 Hf (Hf–Se–Hf 80 to 180°). That count leaves out B.", "The formation energy is relative to hcp Hf, α-rhombohedral B and trigonal Se.", "No lower state came from starting with parallel spins."]}, "run_times": {"relaxation_and_ground_state": ["The learned potential PET-MAD, first guess at the structure, which DFT may not use (10 atoms): 12 s on 4 vCPUs (Intel Xeon).", "r²SCAN single point, 2 runs (10 atoms): 11 s (160 k-points, light settings) and 15 s (60 k-points, spin-polarised) on 4 vCPUs (AMD EPYC).", "r²SCAN single point, 3 runs (10 atoms): from 8 s (160 k-points, spin-polarised, light settings) to 15 s (450 k-points) on 16 vCPUs, summing to 34 s.", "r²SCAN relaxation (10 atoms, 200 k-points, 7 steps): 18 s on 16 vCPUs (AMD EPYC).", "r²SCAN single point with band energies (10 atoms, 240 k-points, bands at 282 k-points): 17 s on 16 vCPUs (AMD EPYC).", "r²SCAN single point with density of states (10 atoms, 96 k-points, 768-point k-mesh for the density of states): 13 s on 16 vCPUs (Intel Xeon).", "r²SCAN+SOC single point with density of states (10 atoms, 96 k-points, 768-point k-mesh for the density of states): 63 s on 16 vCPUs (Intel Xeon).", "Together these used 41 vCPU-minutes."]}}